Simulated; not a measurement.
{"series": "A molecule parts over two of the surface's atoms (the etchant: HF; the proton's relay: H₂O; the cation's halogens: F₅; the atoms to which its halves are drawn: a cation and O)", "what_changes": "the surface and its site", "about": "These values are gathered from the members' own records, and the series may have further members that aren't given here. A pair of members is compared in the methods that have both. The methods disagree on it if two put it in opposite orders, each by more than any stated margin, and it's otherwise too close to tell if one is within that margin. Signs are counted likewise. A percentage is null where the mean size is within the margin. Agreement between methods doesn't show that they're right.", "quantities": [{"quantity": "the adsorption energy, in eV", "methods_and_checks": ["Plane-wave PAW DFT on slabs in the DFT code, with no zero-point terms. A learned potential proposed the structures, r²SCAN+rVV10 converged them, and any other method is a single point on those. This sort of step hasn't been checked against measurements. Where 17 saddles from the same search were set against experiments, mostly for small molecules on silicon and metals, r²SCAN+rVV10's energy from the gas was off by 0.38 eV on average (70% of their mean size), and too low in 16. RPBE has no dispersion term, so can put a state that dispersion binds, as it does a large adsorbed molecule, far too high. The methods' agreement is therefore also counted without it."], "members": [{"member": "amorphous HfO₂ with 6.7 F per nm²; site 1, Hf and O", "note": "Its own record lists a doubt.", "r²SCAN+rVV10": -2.04, "HSE06-D3(BJ)": -1.84, "rev-vdW-DF2": -1.73, "RPBE": -0.98, "ωB97M-V": -1.9}, {"member": "fluorinated monoclinic HfO₂(-111), with 18.3 F per nm²; site 1, Hf and O", "note": "Its own record lists a doubt. Its path starts with one bond already parted, for which no saddle was located. Its path starts after some of the surface's atoms have changed their bonds, whose barrier wasn't calculated.", "r²SCAN+rVV10": -1.86, "rev-vdW-DF2": -1.59, "RPBE": -0.71, "ωB97M-V": -1.77}, {"member": "fluorinated monoclinic ZrO₂(-111), with 18.0 F per nm²; site 1, Zr and O", "note": "Its own record lists a doubt. Its path starts with one bond already parted, for which no saddle was located. Its path starts after some of the surface's atoms have changed their bonds, whose barrier wasn't calculated.", "HSE06-D3(BJ)": -1.73, "rev-vdW-DF2": -1.55, "RPBE": -0.69, "ωB97M-V": -1.71}]}]}